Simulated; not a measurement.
{"formula": "TlOsF6", "space_group": "R-3m", "property": "band gap", "method": {"name": "HSE06, without phonons or spin–orbit coupling", "program": "dft", "known_error": "In our one test on a magnet of a 4d or 5d metal HSE06's gap was about 2 eV wider than the measured one, and in 44 magnetic insulators of 3d metals it missed by 0.7 eV on average."}, "notes": ["Whether the gap is direct is judged in the zone of the magnetic cell, which is twice as large as the crystal's primitive cell and folds its bands.", "Excitations within a partly filled d shell can absorb light far below this gap.", "Spin–orbit coupling, which is left out, may change this gap.", "The remaining notes are on the crystal's structure and ground state.", "The magnetic orders were compared without spin–orbit coupling, which is strong on Os, and can change which is lowest.", "r²SCAN can choose the wrong magnetic order, or give one to a crystal that really has none."], "caution": "The crystal's structure or ground state is in some doubt; see the notes after the results.", "structure": {"cell": {"a": 5.524, "c": 15.351}, "sites": [["Tl", "3a", 0, 0, 0], ["Os", "3b", 0, 0, 0.5], ["F", "18h", 0.1601, 0.8399, 0.4281]], "relaxed_in": "r²SCAN", "starting_structure": "a calculated one from the Alexandria database"}, "values": {"band_gap_eV": 3.51, "gap_type": "indirect", "least_direct_gap_eV": 3.6, "band_gap_with_spin_orbit_eV": null}, "ground_state": {"method": "r²SCAN", "program": "dft", "energy_above_hull_meV_per_atom": 30, "band_gap_eV": 2.09, "band_gap_with_spin_orbit_eV": 1.71, "magnetic_order": "antiferromagnetic"}, "notes_on_the_results": {"notes": ["HSE06 with spin–orbit coupling isn't set up here for magnets. The change that the coupling makes in r²SCAN would leave a gap of 3.13 eV, but what it does to this partly filled shell there needn't hold in HSE06.", "The remaining notes are on the crystal's structure and ground state.", "The crystal lies 30 meV per atom above another structure of this formula, one from our own calculations in space group R-3."]}, "run_times": {"this_property": ["HSE06 single point with band energies (16 atoms, 30 k-points, bands at 7 k-points, spin-polarised): 59 s on 16 vCPUs (AMD EPYC)."]}}